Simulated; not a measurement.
{"formula": "Y3Ir2", "space_group": "P-3m1", "property": "Bader charges", "method": {"name": "r²SCAN, with Bader's analysis of the density", "program": "our DFT code", "known_error": "In our tests on over 100 crystals, our DFT code's and VASP's mean charges of an element differed by 0.01 e in the median, and by about 0.3 e at most, in perchlorates, where our DFT code's match a calculation with all the electrons."}, "notes": ["A Bader charge is not an oxidation state: in a salt it's usually smaller, and in an alloy it also counts how the atoms share the space.", "Our own script averages the atoms' charges, and gives any maximum of the density on a bond between two like atoms of a non-metal or metalloid to those atoms.", "Electrons between the atoms, as in an electride, count as an atom's unless the density has a maximum there.", "The values leave out spin–orbit coupling."], "values": {"mean_charges_e": {"Y": 1.58, "Ir": -2.36}, "mean_basin_volumes_Å3": {"Y": 16.4, "Ir": 34.3}}, "structure": {"cell": {"a": 4.757, "c": 6.002}, "sites": [["Y", "1a", 0, 0, 0], ["Y", "2d", "1/3", "2/3", 0.3357], ["Ir", "2d", "1/3", "2/3", 0.831]], "relaxed_in": "r²SCAN", "starting_structure": "a calculated one from the Alexandria database"}, "ground_state": {"method": "r²SCAN", "program": "our DFT code", "energy_above_hull_meV_per_atom": 14, "magnetic_order": "none"}, "run_times": {"this_property": ["Our DFT code, r²SCAN single point with Bader charges (5 atoms, 864 k-points): 13 s on 4 vCPUs (AMD EPYC)."]}}